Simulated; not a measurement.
{"formula": "Ca3Mg7Sn4", "space_group": "C2/m", "property": "optical response and colour of a metal", "method": {"name": "r²SCAN", "program": "dft", "known_error": "In our tests on 21 metals, its reflectance near 633 nm missed the measured one by 4 percentage points in the median, but by 19 to 28 in copper, TiN and AuAl₂, and in an earlier test by 38 in VN."}, "notes": ["The spectrum is that of independent particles, without local fields or spin–orbit coupling. The free electrons' damping isn't calculated, but taken as 0.1 eV. The transitions between bands are smeared by 0.1 eV, and their lifetimes, which would smooth peaks and dips, are left out.", "A reflectance is a flat surface's at normal incidence, and the colour is that of its mirror reflection in daylight. They and ε are means over polarisations. The film is free-standing and has that mean ε, and the sunlight is AM1.5G. The sphere is far smaller than the wavelength, and a value for a range is a mean over photon energy.", "The lowest plasmon is taken as the first energy at which ε₁ rises through zero with an ε₂ under 2, or under 5 if that zero is sharp. The strongest peak of energy loss can lie far higher. Over 8 eV ε₁ often grazes zero, so the plasmon can be many eV wide, and another zero could have counted. Its energy hasn't been tested against measurement."], "values": {"unscreened_plasma_energy_of_free_electrons_eV": 2.23, "least_unscreened_plasma_energy_over_polarisations_eV": 1.93, "polarisation_of_plasmon_and_onset": "in the direction in which the crystal conducts best", "lowest_plasmon_eV": 12.06, "interband_onset_eV": null, "reflectance_percent": {"450 nm": 60, "550 nm": 55, "633 nm": 55, "650 nm": 55}, "permittivity_at_633_nm": {"ε1": 6.6, "ε2": 25}, "interband_ε2": {"0.5 eV": 26, "0.75 eV": 28, "1 eV": 21, "1.25 eV": 24, "1.5 eV": 26, "2 eV": 25, "3 eV": 17, "5 eV": 4.3}, "colour_CIELAB": {"L*": 79, "a*": 1, "b*": -3, "C*": 3}, "sunlight_absorbed_by_an_opaque_piece_percent": 45, "daylight_through_a_10_nm_film_percent": 18, "width_of_hyperbolic_range_eV": 0.0, "absorption_of_a_small_sphere_in_water_um2_per_um3": {"400 to 700 nm": 12, "700 to 1350 nm": 4.1}, "mean_interband_ε2_from_800_to_2500_nm": 25}, "structure": {"cell": {"a": 17.497, "b": 4.621, "c": 10.842, "beta": 124.5}, "sites": [["Ca", "2a", 0, 0, 0], ["Ca", "4i", 0.3042, 0, 0.2972], ["Mg", "2c", 0, 0, 0.5], ["Mg", "4i", 0.163, 0, 0.4329], ["Mg", "4i", 0.3195, 0, 0.9801], ["Mg", "4i", 0.4889, 0, 0.6899], ["Sn", "4i", 0.1171, 0, 0.8314], ["Sn", "4i", 0.344, 0, 0.7392]], "relaxed_in": "r²SCAN", "starting_structure": "a calculated one from the Alexandria database"}, "ground_state": {"method": "r²SCAN", "program": "dft", "energy_above_hull_meV_per_atom": 52, "magnetic_order": "none"}, "notes_on_the_results": {"notes": ["The free electrons' plasma energy is 2.23 eV (2.5 along b, 2.3 at 48° from a and 1.9 at 13° from c). The plasmon is given for light polarised in the direction in which the crystal conducts best. That polarisation's ε₁ first rises through zero at 0.43 eV, but with an ε₂ of 30 that is too damped to count as a plasmon. The lowest zero that is sharp, or has little loss, is the plasmon at 12.06 eV.", "Up to 8 eV, the mean ε₂ of the transitions between bands has a local peak of 27 at 1.6 eV. For light polarised in the direction in which the crystal conducts best, the ε₂ of the transitions between bands is already over 1 at 0.3 eV, the lowest energy that is looked at, so no onset is given. A clear window, in which it stays under 1 just above the plasmon, is looked for only where the plasmon lies under 5 eV.", "At 633 nm, by axis, ε is −3.3 + 21i along c, 5.0 + 28i perpendicular to the bc plane and 18 + 24i along b. Depending on the polarisation, the reflectance runs from 52 to 58%, a contrast of 6 points.", "The absorption of a small sphere of it in water has no strong, clear peak between 0.5 and 5 eV, but rises to 120 μm² per μm³ by 5 eV. The sphere's plasmon needs ε₁ near −3.5 and a small ε₂.", "From 1.63 eV to 2.65 eV, ε₁ is negative for one polarisation and positive for another, and that is the widest of several such stretches. But to count as hyperbolic it has to be larger in size than ε₂ in both, and no such range is 0.05 eV wide. Within that stretch it comes nearest at 1.88 eV, where ε is −4.8 + 24i along c and 19 + 20i along b."]}, "run_times": {"this_property": ["r²SCAN single point with independent-particle optics (14 atoms, 200 k-points, 100-point k-mesh for the optics, 194 bands, k·p interpolation between the k-points): 1.8 min on 16 vCPUs (Intel Xeon)."]}}